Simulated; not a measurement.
{"formula": "LaMg4Ga3", "space_group": "P4/mmm", "property": "relaxed structure and formation energy", "method": {"name": "r²SCAN", "program": "dft", "known_error": "On alloys and other crystals with few anions or none in our tests, it missed measured formation enthalpies by 0.05 eV per atom and volumes by 1.5% on average. Its competing phases and elements may have used any of our builds. Put on one zero, their energies agreed within 0.13 meV per atom in nine of ten, but about one magnetic run in fifty ended in another state."}, "notes": ["A learned potential took the relaxation's first steps, and DFT finished it. No distortion of lower symmetry was looked for, except any that an order of spins or orbitals brings, so the crystal may be unstable against one.", "The hull is built from a list of measured and predicted phases of these elements, in the same method. Most of those were relaxed by a learned potential and then loosely by DFT, which in a few left the potential's cell as it was.", "The states at the Fermi level are averaged over about 0.1 eV.", "A label such as Ga1 counts that element's sites, in the structure's order.", "The formation energy is relative to double hcp La, hcp Mg and α-Ga.", "Our list of phases has no other structure of this formula, so none was compared."], "values": {"formation_energy_eV_per_atom": -0.39, "energy_above_hull_meV_per_atom": 0, "cohesive_energy_eV_per_atom": 2.8, "band_gap_eV": 0.0, "states_at_fermi_level_per_eV_per_atom": 0.33, "unenhanced_sommerfeld_coefficient_mJ_per_K2_per_mol_of_atoms": 0.78, "density_g_per_cm3": 4.1, "volume_Å3_per_atom": 22.55, "magnetic_order": "none", "dimensions_of_bonding": 3, "is_polar": false, "nearest_neighbours_Å": {"Ga–Ga": 2.41, "Mg–Ga": 2.75, "La–Ga": 3.41}, "neighbours": {"La": "8 Ga at 3.41 Å and 8 Mg at 3.64 Å", "Mg": "4 Ga (2 at 2.75 and 2 at 2.79 Å), 5 Mg (1 at 3.16 and 4 at 3.19 Å) and 2 La at 3.64 Å", "Ga1": "8 Mg at 2.75 Å [cube]", "Ga2": "1 Ga at 2.41 Å, 4 Mg at 2.79 Å and 4 La at 3.41 Å"}, "lowest_mixture_of_other_formulas": [{"formula": "LaMg2Ga2", "space_group": "I4/mmm", "share_of_atoms": 0.625, "formation_energy_eV_per_atom": -0.523, "structure_is_from": "OQMD"}, {"formula": "Mg2Ga", "space_group": "P-62c", "share_of_atoms": 0.375, "formation_energy_eV_per_atom": -0.154, "structure_is_from": "the Materials Project"}], "energy_above_that_mixture_meV_per_atom": -5}, "structure": {"cell": {"a": 4.508, "c": 8.875}, "sites": [["La", "1a", 0, 0, 0], ["Mg", "4i", 0, 0.5, 0.3222], ["Ga", "1b", 0, 0, 0.5], ["Ga", "2h", 0.5, 0.5, 0.136]], "relaxed_in": "r²SCAN", "before_relaxation": {"source": "a calculated one from the Alexandria database", "space_group": "P4/mmm", "cell": {"a": 4.517, "c": 8.958}, "sites": [["La", "1a", 0, 0, 0], ["Mg", "4i", 0, 0.5, 0.3204], ["Ga", "1b", 0, 0, 0.5], ["Ga", "2h", 0.5, 0.5, 0.1359]]}}, "notes_on_the_results": {"notes": ["The relaxed crystal is itself among the listed phases, one from Alexandria.", "No moments survive from a start with parallel spins."]}, "run_times": {"relaxation_and_ground_state": ["The learned potential PET-MAD, first guess at the structure, which DFT may not use (8 atoms): 12 s on 4 vCPUs (AMD EPYC).", "r²SCAN single point, 4 runs (8 atoms): from 6 s (192 k-points, light settings) to 11 s (192 k-points, spin-polarised, light settings) on 4 vCPUs, summing to 37 s.", "r²SCAN relaxation (8 atoms, 216 k-points, 5 steps): 15 s on 4 vCPUs (AMD EPYC).", "r²SCAN single point with band energies (8 atoms, 294 k-points, bands at 126 k-points): 14 s on 4 vCPUs (AMD EPYC).", "Together these used 5.2 vCPU-minutes."]}}